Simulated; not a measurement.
{"formula": "Cs2CrH5", "space_group": "P4/mmm", "property": "magnetic ground state among collinear orders", "method": {"name": "r²SCAN", "program": "dft", "known_error": "On insulators without a U in our tests, it told rightly whether a magnet has a net moment or is an antiferromagnet in 124 of 135, missed measured ordered moments by 0.4 μB on average, and gave an order to 9 of 22 that really have none. Its competing phases and elements may have used any of our builds. Put on one zero, their energies agreed within 0.13 meV per atom in nine of ten, but about one magnetic run in fifty ended in another state."}, "notes": ["The moments are spins alone, and a site's is that within a sphere whose radius is about 0.4 of its atom's shortest bond."], "caution": "Some of these results are doubtful; see the notes after them.", "values": {"magnetic_order": "antiferromagnetic", "kind_of_order_is_decided_in_this_method": true, "net_moment_μB_per_formula_unit": 0.0, "site_moments_μB": {"Cr": [2.23, -2.23]}, "list_of_orders": [{"order": "the ground state's order (spins opposed in all of the Cr–Cr pairs at 3.78 Å and none at 6.65 Å)", "energy_meV_per_magnetic_atom": -45}, {"order": "spins opposed in all of the Cr–Cr pairs at 3.78 Å and half at 6.65 Å", "energy_meV_per_magnetic_atom": -45}, {"order": "spins opposed in all of the Cr–Cr pairs at 3.78 Å and all at 6.65 Å", "energy_meV_per_magnetic_atom": -44}, {"order": "spins opposed in none of the Cr–Cr pairs at 3.78 Å and all at 6.65 Å", "energy_meV_per_magnetic_atom": -1.4}, {"order": "parallel spins", "energy_meV_per_magnetic_atom": 0}]}, "structure": {"cell": {"a": 6.651, "c": 3.775}, "sites": [["Cs", "2e", 0, 0.5, 0.5], ["Cr", "1a", 0, 0, 0], ["H", "1b", 0, 0, 0.5], ["H", "4j", 0.185, 0.185, 0]], "relaxed_in": "r²SCAN", "starting_structure": "a calculated one, made by putting other elements into a structure from the Materials Project or the Crystallography Open Database and relaxing it with the learned potential PET-OMat"}, "ground_state": {"method": "r²SCAN", "program": "dft", "energy_above_hull_meV_per_atom": 10}, "notes_on_the_results": {"notes": ["By their coarse meshes of k-points, the list's energies can be several meV off.", "Spins are opposed in all of the Cr–Cr pairs at 3.78 Å. The spins form alternating (001) layers, 3.8 Å apart.", "This is the lowest state found from seven collinear starts. The list's distances and energies, per Cr, are from rougher runs with fewer k-points, on the structure relaxed from parallel spins. With the full k-points, and relaxed only where that promised a gain, this state lies 45 meV per Cr below parallel spins. Relaxing this order promised next to no gain, so its structure is the one to which the parallel start relaxed. The list leaves out further states, from −0.7 up.", "Without a U, the gap in r²SCAN of a compound with moments on an open d shell can be several times too narrow."]}}